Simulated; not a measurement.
{"formula": "GeAsSe", "space_group": "Pnna", "property": "a dopant's or impurity's charge states, levels and formation energy", "of": {"defect": "interstitial Pt"}, "series": ["Guests between the atoms in GeAsSe (Pnna)", "Pt between the atoms in different crystals"], "results": {"r²SCAN+rVV10": {"method": {"name": "r²SCAN+rVV10 supercell at one k-point, searched from several starting structures in PBEsol, corrected for its size, and set against HSE06's band edges", "program": "VASP 6.6.1 for the supercells and the alignment of the band edges, and our DFT code for the host's permittivities, gap in HSE06 and competing phases, with our own scripts for the search, the relaxations and the size correction", "known_error": "As it's run here, against 10 measured levels of interstitials (all in Si or Ge), this method was 0.08 eV off on average, or 7% of the gap (18% at worst), where guessing mid-gap is 27% off. Any that it didn't find in the gap (2) count as at its edge. That passed our mark. As it's run here, against 33 measured levels of 4d and 5d metals on a site (21 in Si or Ge), this method was 0.18 eV off on average, or 14% of the gap (35% at worst), and mostly too high, where guessing mid-gap is 26% off. Any that it didn't find in the gap (5) count as at its edge. That passed our mark. The tests of the method as it's run here weren't blind: the calculation, and our rules for which values count, were refined after results on those cases had been seen, though nothing was fitted to them. Formation energies were checked only for 8 interstitial 3d metals in Si, and were 0.43 eV (16%) from measured ones on average, and mostly too low.", "formation_energies": "They are VASP's, and aren't shifted to our DFT code's, since no repeat in that code gave one. Only one of the host's elements is set by our DFT code's formation energy of the host. VASP's PAW files here are lighter, and on 247 binary compounds such files' formation energies differed from our DFT code's by 2% on average, but by up to 0.6 eV an ion in oxides."}, "values": {"stable_charges": null, "transition_levels": null, "formation_energy_with_fermi_level_at_valence_band_top_eV": null, "formation_energy_with_fermi_level_in_mid_gap_eV": null}}, "HSE06": {"method": {"name": "HSE06 supercell at one k-point, with the atoms relaxed from where r²SCAN+rVV10 left them after a search in PBEsol, and corrected for its size", "program": "Our DFT code, after the semilocal runs in VASP 6.6.1, with our own scripts for the search, the relaxations and the size correction", "known_error": "As it's run here, against 9 measured levels of interstitials (all in Si or Ge), this method was 0.13 eV off on average, or 12% of the gap (28% at worst), where guessing mid-gap is 26% off. Any that it didn't find in the gap (2) count as at its edge. That missed our pass mark, since it lacked over a fifth of the levels. It gave no value for 1 more. As it's run here, against 33 measured levels of 4d and 5d metals on a site (21 in Si or Ge), this method was 0.12 eV off on average, or 10% of the gap (32% at worst), and mostly too high, where guessing mid-gap is 26% off. Any that it didn't find in the gap (6) count as at its edge. That passed our mark. The tests of the method as it's run here weren't blind: the calculation, and our rules for which values count, were refined after results on those cases had been seen, though nothing was fitted to them."}, "values": {"stable_charges": null, "transition_levels": null}}, "DD-RSH-CAM": {"method": {"name": "DD-RSH-CAM supercell at one k-point, with the atoms relaxed from where r²SCAN+rVV10 left them after a search in PBEsol, and corrected for its size", "program": "Our DFT code, after the semilocal runs in VASP 6.6.1, with our own scripts for the search, the relaxations and the size correction", "known_error": "As it's run here, against 9 measured levels of interstitials (all in Si or Ge), this method was 0.23 eV off on average, or 20% of the gap (54% at worst), and mostly too high, where guessing mid-gap is 26% off. Any that it didn't find in the gap (2) count as at its edge. That missed our pass mark, since it lacked over a fifth of the levels. It gave no value for 1 more. As it's run here, against 31 measured levels of 4d and 5d metals on a site (21 in Si or Ge), this method was 0.17 eV off on average, or 13% of the gap (32% at worst), and mostly too high, where guessing mid-gap is 25% off. Any that it didn't find in the gap (6) count as at its edge. That passed our mark. It gave no value for 2 more. The tests of the method as it's run here weren't blind: the calculation, and our rules for which values count, were refined after results on those cases had been seen, though nothing was fitted to them."}, "values": {"stable_charges": null, "transition_levels": null}}}, "explaining_quantities": {"about": "These are for the first supercell, and the charges that came out stable, except those whose energy is only an estimate. Each functional relaxes from the last one's structure, and stops once it's predicted to gain under 8 meV more (16 in r²SCAN, after its first step), so distances may be a few hundredths of an Å off its own minimum, or still the last one's. One k-point can split bonds that should be equal, by as much as 6% for a soft centre in a narrow gap, and so a splitting of that size doesn't show a real distortion. A guest's move off its site may be false too. Orbitals are Kohn–Sham ones at the supercell's one k-point, which misses the band edges, and count from that functional's own valence-band top with no correction for the cell's charge, so they aren't transition levels. The nearest atoms needn't all be bonded.", "host_band_edges_on_r²SCAN+rVV10's_structure_with_the_mean_potentials_aligned": {"r²SCAN+rVV10": {"valence_band_top_eV": 0.0, "conduction_band_bottom_eV": 1.8}, "HSE06": {"valence_band_top_eV": -0.23, "conduction_band_bottom_eV": 2.04}}, "r²SCAN+rVV10": {"moments_and_shares": "within VASP's atomic spheres", "by_charge": {"+4": {"is_settled": false, "nearest_atoms_Å": {"As": [2.39, 2.89], "Ge": [2.48, 2.51], "Se": [2.56, 2.86]}, "largest_move_of_a_host_atom_Å": 1.8, "the_cell's_moment_μB": 0, "highest_filled_orbital": {"eV": 0.16, "percent_on_the_guest": 1}, "lowest_empty_orbital": {"eV": 0.97, "percent_on_the_guest": 14}}, "+2": {"is_settled": false, "nearest_atoms_Å": {"As": [2.39, 2.45, 2.52], "Se": [2.52]}, "largest_move_of_a_host_atom_Å": 0.47, "the_cell's_moment_μB": 0, "highest_filled_orbital": {"eV": -0.04, "percent_on_the_guest": 14}, "lowest_empty_orbital": {"eV": 1.0, "percent_on_the_guest": 30}}, "+1": {"is_settled": false, "nearest_atoms_Å": {"As": [2.38, 2.43, 2.63, 2.94], "Se": [2.59]}, "largest_move_of_a_host_atom_Å": 0.42, "the_cell's_moment_μB": 1, "moment_on_the_guest_μB": 0.29, "highest_filled_orbital": {"eV": 0.72, "percent_on_the_guest": 32}, "lowest_empty_orbital": {"eV": 1.09, "percent_on_the_guest": 35}}, "0": {"is_settled": false, "nearest_atoms_Å": {"As": [2.34, 2.4], "Se": [2.44, 2.92]}, "largest_move_of_a_host_atom_Å": 0.42, "the_cell's_moment_μB": 0, "highest_filled_orbital": {"eV": 0.39, "percent_on_the_guest": 43}, "lowest_empty_orbital": {"eV": 1.91, "percent_on_the_guest": 5}}, "-2": {"is_settled": false, "nearest_atoms_Å": {"As": [2.36, 2.42], "Se": [2.42, 2.98]}, "largest_move_of_a_host_atom_Å": 0.48, "the_cell's_moment_μB": 0, "highest_filled_orbital": {"eV": 1.22, "percent_on_the_guest": 3}, "lowest_empty_orbital": {"eV": 1.85, "percent_on_the_guest": 5}}, "-4": {"is_settled": false, "nearest_atoms_Å": {"Ge": [2.4, 2.45, 2.53, 2.56], "As": [2.49], "Se": [2.66]}, "largest_move_of_a_host_atom_Å": 1.29, "the_cell's_moment_μB": 0, "highest_filled_orbital": {"eV": 1.07, "percent_on_the_guest": 11}, "lowest_empty_orbital": {"eV": 1.9, "percent_on_the_guest": 4}}}}, "HSE06": {"moments_and_shares": "Hirshfeld's and Voronoi's, in our DFT code", "by_charge": {"+4": {"is_settled": false, "nearest_atoms_Å": {"As": [2.42, 2.89], "Ge": [2.48, 2.52], "Se": [2.54, 2.85]}, "largest_move_of_a_host_atom_Å": 1.84, "the_cell's_moment_μB": 0, "highest_filled_orbital": {"eV": 0.15, "percent_on_the_guest": 1}, "lowest_empty_orbital": {"eV": 1.46, "percent_on_the_guest": 10}}, "+2": {"is_settled": false, "nearest_atoms_Å": {"As": [2.38, 2.44, 2.52], "Se": [2.51]}, "largest_move_of_a_host_atom_Å": 0.48, "the_cell's_moment_μB": 0, "highest_filled_orbital": {"eV": -0.07, "percent_on_the_guest": 5}, "lowest_empty_orbital": {"eV": 1.54, "percent_on_the_guest": 21}}, "+1": {"is_settled": false, "nearest_atoms_Å": {"As": [2.38, 2.43, 2.63], "Se": [2.59]}, "largest_move_of_a_host_atom_Å": 0.43, "the_cell's_moment_μB": 1, "moment_on_the_guest_μB": 0.33, "highest_filled_orbital": {"eV": 0.84, "percent_on_the_guest": 22}, "lowest_empty_orbital": {"eV": 1.64, "percent_on_the_guest": 25}}, "0": {"is_settled": false, "nearest_atoms_Å": {"As": [2.37, 2.41], "Se": [2.45, 2.96]}, "largest_move_of_a_host_atom_Å": 0.46, "the_cell's_moment_μB": 0, "highest_filled_orbital": {"eV": 0.4, "percent_on_the_guest": 30}, "lowest_empty_orbital": {"eV": 2.43, "percent_on_the_guest": 4}}, "-2": {"is_settled": false, "nearest_atoms_Å": {"As": [2.37, 2.41], "Se": [2.43, 3.01]}, "largest_move_of_a_host_atom_Å": 0.51, "the_cell's_moment_μB": 0, "highest_filled_orbital": {"eV": 1.37, "percent_on_the_guest": 2}, "lowest_empty_orbital": {"eV": 2.36, "percent_on_the_guest": 3}}}}, "DD-RSH-CAM": {"moments_and_shares": "Hirshfeld's and Voronoi's, in our DFT code", "by_charge": {"+4": {"is_settled": false, "nearest_atoms_Å": {"As": [2.42, 2.91], "Ge": [2.48, 2.51], "Se": [2.54, 2.86]}, "largest_move_of_a_host_atom_Å": 1.84, "the_cell's_moment_μB": 0, "highest_filled_orbital": {"eV": 0.12, "percent_on_the_guest": 1}, "lowest_empty_orbital": {"eV": 1.62, "percent_on_the_guest": 10}}, "+2": {"is_settled": false, "nearest_atoms_Å": {"As": [2.38, 2.44, 2.52], "Se": [2.52]}, "largest_move_of_a_host_atom_Å": 0.49, "the_cell's_moment_μB": 0, "highest_filled_orbital": {"eV": -0.09, "percent_on_the_guest": 3}, "lowest_empty_orbital": {"eV": 1.7, "percent_on_the_guest": 20}}, "+1": {"is_settled": false, "nearest_atoms_Å": {"As": [2.39, 2.43, 2.63], "Se": [2.6]}, "largest_move_of_a_host_atom_Å": 0.43, "the_cell's_moment_μB": 1, "moment_on_the_guest_μB": 0.36, "highest_filled_orbital": {"eV": 0.75, "percent_on_the_guest": 20}, "lowest_empty_orbital": {"eV": 1.87, "percent_on_the_guest": 25}}, "0": {"is_settled": false, "nearest_atoms_Å": {"As": [2.37, 2.42], "Se": [2.45, 2.97]}, "largest_move_of_a_host_atom_Å": 0.47, "the_cell's_moment_μB": 0, "highest_filled_orbital": {"eV": 0.34, "percent_on_the_guest": 27}, "lowest_empty_orbital": {"eV": 2.61, "percent_on_the_guest": 3}}, "-2": {"is_settled": false, "nearest_atoms_Å": {"As": [2.37, 2.42], "Se": [2.44, 3.02]}, "the_cell's_moment_μB": 0, "highest_filled_orbital": {"eV": 1.39, "percent_on_the_guest": 2}, "lowest_empty_orbital": {"eV": 2.54, "percent_on_the_guest": 3}}}}}, "structure": {"host": {"relaxed_in": "r²SCAN+rVV10", "relaxed_by": "our DFT code", "cell": {"a": 5.086, "b": 10.189, "c": 11.909}, "sites": [["Ge", "4c", 0.25, 0, 0.2344], ["Ge", "4d", 0.7054, 0.25, 0.25], ["As", "8e", 0.0785, 0.5855, 0.8689], ["Se", "8e", 0.0714, 0.6565, 0.3899]], "starting_structure": "a measured one from the Crystallography Open Database"}, "defect_in_r²SCAN+rVV10": {"supercell_vectors_Å": [[10.172, 0.0, 0.0], [0.0, 10.189, 0.0], [0.0, 0.0, 11.909]], "the_16_nearest_atoms_from_the_guest_by_charge_Å": {"+4, not settled": [["As", -1.54, 1.69, -0.7], ["Ge", -1.63, -0.94, 1.62], ["Ge", 0.86, 1.51, 1.82], ["Se", 1.8, -1.78, 0.42], ["Se", -0.92, -1.56, -2.21], ["As", 1.61, 0.84, -2.25], ["As", -0.09, 2.56, -2.61], ["As", 2.63, 2.63, 0.49], ["Se", -3.27, -1.96, 0.23], ["Ge", 3.26, -0.76, 2.09], ["Ge", 0.63, -0.77, -3.84], ["Se", 1.75, 0.23, 3.6], ["Ge", 0.9, -3.42, 1.94], ["As", -0.74, -2.38, 3.43], ["As", -3.23, 1.05, -2.58], ["Se", -2.88, 0.31, 3.24]], "+2, not settled": [["As", 1.52, -0.47, 1.78], ["As", -1.11, 0.03, -2.18], ["Se", -1.03, 2.08, 0.97], ["As", 0.66, -1.58, -1.85], ["As", -1.69, -2.07, 1.35], ["Se", 1.47, 2.42, -1.59], ["Ge", -0.26, -1.34, 3.23], ["As", -3.54, -0.45, 1.29], ["Ge", 0.15, 1.69, -3.43], ["Ge", -2.51, 1.21, 2.74], ["As", 3.24, -2.17, 1.36], ["Ge", 2.72, 1.38, 2.81], ["Ge", 2.49, -0.88, -3.4], ["As", 4.07, -0.09, -1.71], ["Se", -3.45, 2.42, -1.55], ["Ge", -0.06, 3.73, 2.53]], "+1, not settled": [["As", 1.56, -0.46, 1.74], ["As", -1.06, -0.12, -2.18], ["Se", -1.03, 2.15, 1.02], ["As", 0.72, -1.76, -1.81], ["As", -1.65, -2.05, 1.33], ["Se", 1.45, 2.32, -1.62], ["Ge", -0.2, -1.32, 3.19], ["As", -3.5, -0.44, 1.3], ["Ge", 0.15, 1.55, -3.46], ["Ge", -2.48, 1.24, 2.75], ["As", 3.28, -2.16, 1.38], ["Ge", 2.75, 1.35, 2.84], ["Ge", 2.48, -1.01, -3.4], ["As", 4.1, -0.2, -1.75], ["Se", -3.44, 2.37, -1.57], ["Ge", -0.06, 3.77, 2.57]], "0, not settled": [["As", -1.7, 0.89, 1.34], ["As", 0.7, 1.0, -2.07], ["Se", 1.17, -1.97, 0.84], ["Se", -1.67, -1.62, -1.77], ["As", 1.58, 2.53, 1.14], ["Ge", -0.03, 1.78, 2.86], ["Ge", -0.32, -0.71, -3.51], ["As", -0.97, 2.77, -2.08], ["Ge", 2.35, -0.82, 2.61], ["As", 3.38, 0.88, 1.16], ["Ge", -2.91, -0.8, 2.6], ["Ge", -0.05, -3.34, 2.38], ["Se", 3.38, -1.6, -1.78], ["Se", 0.84, 0.06, 4.22], ["As", -3.45, 2.64, 1.16], ["Se", -4.27, -1.75, 0.89]], "-2, not settled": [["As", 0.45, 1.07, -2.05], ["As", -1.86, 0.85, 1.28], ["Se", 1.05, -1.95, 0.97], ["Se", -1.77, -1.65, -1.74], ["As", 1.29, 2.65, 1.06], ["Ge", -0.19, 1.75, 2.82], ["As", 3.1, 1.03, 0.88], ["Ge", -0.52, -0.65, -3.5], ["Ge", 2.42, -0.75, 2.69], ["As", -1.17, 2.91, -2.06], ["Se", 3.25, -1.7, -1.78], ["Ge", -0.21, -3.26, 2.52], ["Ge", -3.11, -0.75, 2.64], ["Se", 0.66, 0.08, 4.22], ["Ge", 2.44, 1.88, -3.32], ["As", -3.54, 2.69, 1.09]], "-4, not settled": [["Ge", 2.37, -0.03, -0.34], ["Ge", -0.41, -2.31, 0.69], ["As", -0.33, 0.58, 2.39], ["Ge", -0.51, 2.44, -0.45], ["Ge", -2.54, 0.11, -0.31], ["Se", 1.23, -1.27, -1.98], ["As", -1.98, -1.35, 2.32], ["Se", -2.38, 2.06, -1.97], ["Se", 3.17, 1.78, -1.63], ["Se", -1.84, 3.3, 1.47], ["Se", 1.41, -3.38, 1.84], ["As", -1.14, -3.89, -1.14], ["Se", -3.67, -1.62, -1.57], ["As", 4.02, -0.71, 1.38], ["As", 1.2, -0.66, 4.21], ["As", -4.29, 0.94, 1.32]]}}}, "notes": {"on all the methods": ["Charges from +6 to −4 were calculated, in a supercell of 48 atoms whose images lie 10.2 Å apart. There, at one mean-value k-point, away from Γ, VASP relaxed 78 defect structures with PBEsol, and then, with r²SCAN+rVV10, the best at each charge that the defect held. A relaxation stops, often at its first step in the second functional, once it is predicted to gain under 4 meV more in the first or 8 meV in the second (16 after its first step), and that gain is counted. One that runs out of steps may have up to 50 meV left. The size correction (after Kumagai and Oba) uses a static permittivity of 7.4 to 12.9 by axis.", "Only its likeliest places were calculated, so a lower one may have been missed.", "A guest that takes a host atom's site, and leaves that atom between the others, can count as this defect too, but the search often misses such forms. The values aren't compared with those of the two as separate defects, which may cost less.", "Only the nearest neighbours are listed, so longer bonds may be left out.", "Every value leaves out spin–orbit coupling, which in r²SCAN+rVV10 narrows the host's gap by 0.02 eV (1%). It is strong in the 5d shell of Pt, so any level or spin that involves that shell is less sure.", "The host was relaxed with its symmetry kept. On a coarser k-mesh that both codes took, VASP's gap with the supercell's PAW files differs from our DFT code's in HSE06 by −0.019 eV (−0.8%), and in DD-RSH-CAM by −0.036 eV (−1.5%).", "DD-RSH-CAM's share of exact exchange comes from the electronic permittivity in r²SCAN, and wasn't made self-consistent. Fitted to the screening in the random-phase approximation on r²SCAN's bands, its inverse range is 1.19 Å⁻¹.", "The search can miss a lower structure. In the quickest 59 settled defects of a random sample, twelve further random starting structures at each charge that they held lowered the least energy at some Fermi level by over 0.1 eV in 8, in r²SCAN's first supercell, and by up to 1.3 eV (26% of that gap). This record's search had no such random structures.", "To scale any error here, 0.1 eV is 4.4% of this crystal's gap in HSE06. The tests and other runs of ours that the methods' notes cite mostly used earlier builds of the programs."], "on r²SCAN+rVV10": ["The band edges are HSE06's, by our DFT code, 2.3 eV apart, with the top placed by VASP. Aligned by the mean electrostatic potential, HSE06's valence-band top lies 0.23 eV below r²SCAN+rVV10's, and its conduction-band bottom 0.24 eV above r²SCAN+rVV10's, whose gap is 1.80 eV with the supercell's settings. Unless it is said below, a deep level stays put while those edges move, so its depth changes by that edge's shift.", "The defect's levels aren't settled, since at a charge of −4 a rearrangement reached the far half of the cell. Started from the same rearrangement, the perfect supercell gains nothing that matters in PBEsol, so the rearrangement is the defect's own, and reaches too far for this cell.", "The study goes on without counting those runs of the defect, so none of the numbers below is settled. As the Fermi level rises through the gap, the defect's charge goes from +4 to +2, then +1, then 0, then −2, then −4. (+4/+2) lies 0.14 eV above the valence-band top and 2.13 eV below the conduction-band bottom. It takes more than one electron at once (negative U), and there the charge +3 lies 0.26 eV higher. (+2/+1) lies 0.81 eV above the valence-band top and 1.46 eV below the conduction-band bottom. (+1/0) lies 0.90 eV above the valence-band top and 1.37 eV below the conduction-band bottom. (0/−2) lies 2.05 eV above the valence-band top and 0.22 eV below the conduction-band bottom. It takes more than one electron at once (negative U), and there the charge −3 lies 0.13 eV higher.", "At a charge of +4, it has 2 As at 2.39 to 2.89 Å, 2 Ge at 2.48 to 2.51 Å and 2 Se at 2.56 to 2.86 Å, and one As atom has moved 1.8 Å off its site. At a charge of +2, it has 3 As at 2.39 to 2.52 Å and 1 Se at 2.52 Å. At a charge of +1, with one unpaired electron and 41% of the atoms' spin on one Pt, it has 3 As at 2.38 to 2.63 Å and 1 Se at 2.59 Å. At a charge of 0, it has 2 As at 2.34 to 2.40 Å and 1 Se at 2.44 Å. At a charge of −2, it has 2 As at 2.36 to 2.42 Å and 1 Se at 2.42 Å.", "Formation energy, not settled: 2.51 eV with the Fermi level in mid-gap (0.52 eV at the valence-band top and 2.04 eV at the conduction-band bottom), under the conditions of growth that favour the defect most, with a chemical potential, counted from the element at 0 K, of −1.55 eV for Pt, in equilibrium with solid GeSe from Alexandria and solid PtAs₂ from the Materials Project.", "At a charge of +1 the defect can capture an electron from the conduction-band bottom, which frees 1.37 eV. Its luminescence isn't settled, since in one parabola the forces would account for under half of the relaxation within the cell (as where a bond forms or breaks, or more rarely where one k-point sets the two states' unlike orientations apart in energy). The atoms then move, by 15.5 amu^½ Å in mass-weighted distance. Any error in HSE06's gap passes into these energies. The two charges' structures weren't found in matching places and orientations, and copies that are alike in the crystal can differ in energy in this supercell at its one k-point. So the final state was relaxed again from its copy nearest the initial structure, and ended 0.07 eV higher.", "At a charge of +6, +4, −2 and −4 at least one starting structure didn't settle, or moved atoms too far out for this cell, and is left out. Where Pt has a partly filled d or f shell, its levels are less sure, since r²SCAN misplaces such a shell. That near the valence-band top, and at so high a charge, (+4/+2) may not lie in the gap at all, given the error of the correction for the cell's size. That near the conduction-band bottom, and at so high a charge, (0/−2) and (−2/−4) may not lie in the gap at all, given the error of the correction for the cell's size. The search stops at a charge of −4, though the defect may have room for more electrons. So a level may be missing, and the formation energy too high where the Fermi level is high.", "These further numbers aren't settled. Another state at a charge of −4 isn't counted, since a rearrangement reached the far half of the cell. If it is counted, then by r²SCAN+rVV10's own states, at +6, +5, +4, +3, +2, +1, 0, −1, −2, −3 and −4, (−2/−4) lies 0.13 eV below the conduction-band bottom.", "The chemical potentials rest on energies at 0 K in r²SCAN+rVV10, by our DFT code, of the elements, the host and any competing phases, each relaxed within its symmetry and searched for lower magnetic states in small cells. Those phases were picked from lists of known and predicted crystals by earlier calculations and learned potentials' estimates, so one may have been missed. Unmeasured cells that seem to be only the host with a little of the guest weren't counted."], "on HSE06": ["The defect's levels aren't settled, since at a charge of −4 a rearrangement reached the far half of the cell. Started from the same rearrangement, the perfect supercell gains nothing that matters in PBEsol, so the rearrangement is the defect's own, and reaches too far for this cell. The study goes on without counting those runs of the defect, so none of the numbers below is settled.", "Our DFT code then relaxed the perfect cell and twelve of the defect's structures in HSE06, on the same lattice but without dispersion forces. The perfect cell's atoms moved by up to 0.03 Å, which gained 0.04 eV, and the defect's structures were given the same moves beforehand. The valence-band top and the gap of 2.29 eV are HSE06's by our DFT code for the crystal's own cell, whose atoms were relaxed likewise, but on a k-mesh and with its symmetry kept. That widened the gap by 0.02 eV.", "At each structure's end our DFT code searched for a lower electronic state, with the net spin free. The atoms were held in that search, so it can miss a state that is lower only once they have moved. For the states that count it found none more than 0.03 eV lower.", "As the Fermi level rises through the gap, the defect's charge goes from +4 to +2, then +1, then 0, then −2. (+4/+2) lies 0.08 eV above the valence-band top and 2.21 eV below the conduction-band bottom. It takes more than one electron at once (negative U), and there the charge +3 lies 0.41 eV higher. (+2/+1) lies 0.90 eV above the valence-band top and 1.39 eV below the conduction-band bottom. (+1/0) lies 0.98 eV above the valence-band top and 1.31 eV below the conduction-band bottom. (0/−2) lies 2.17 eV above the valence-band top and 0.12 eV below the conduction-band bottom. It takes more than one electron at once (negative U), and there the charge −1 lies 0.27 eV higher.", "At a charge of +4, it has 2 As at 2.42 to 2.89 Å, 2 Ge at 2.48 to 2.52 Å and 2 Se at 2.54 to 2.85 Å, and one As atom has moved 1.8 Å off its site. At a charge of +2, it has 3 As at 2.38 to 2.52 Å and 1 Se at 2.51 Å. At a charge of +1, with one unpaired electron and 33% of the atoms' spin on one Pt, it has 3 As at 2.38 to 2.63 Å and 1 Se at 2.59 Å. At a charge of 0, it has 2 As at 2.37 to 2.41 Å and 1 Se at 2.45 Å. At a charge of −2, it has 2 As at 2.37 to 2.41 Å and 1 Se at 2.43 Å.", "The defect's own relaxation in HSE06 gained 0.05 eV at +6, 0.05 eV at +5, 0.04 eV at +4, 0.04 eV at +3, 0.03 eV at +2, 0.03 eV at +1, 0.02 eV at 0, 0.05 eV at −1, 0.03 eV at −2, 0.05 eV at −3 and 0.04 eV at −4.", "At a charge of +1 the defect can capture an electron from the conduction-band bottom, which frees 1.31 eV. Its luminescence isn't settled, since in one parabola the forces would account for under half of the relaxation within the cell (as where a bond forms or breaks, or more rarely where one k-point sets the two states' unlike orientations apart in energy). The atoms then move, by 15.8 amu^½ Å in mass-weighted distance. Any error in HSE06's gap passes into these energies. The two charges' structures weren't found in matching places and orientations, and copies that are alike in the crystal can differ in energy in this supercell at its one k-point. So the final state was relaxed again from its copy nearest the initial structure, and ended 0.07 eV higher.", "At a charge of +6, +4, −2 and −4 at least one starting structure didn't settle, or moved atoms too far out for this cell, and is left out. Where Pt has a partly filled d or f shell, its levels are less sure, since its starting structures and spins come from semilocal functionals, and a hybrid too can misplace such a shell. That near the valence-band top, and at so high a charge, (+4/+2) may not lie in the gap at all, given the error of the correction for the cell's size. That near the conduction-band bottom, and at so high a charge, (0/−2) may not lie in the gap at all, given the error of the correction for the cell's size.", "These further numbers aren't settled. Another state at a charge of −4 isn't counted, since a rearrangement reached the far half of the cell before the hybrid's own relaxation. If it is counted, then by HSE06's own states, at +6, +5, +4, +3, +2, +1, 0, −1, −2, −3 and −4, (−2/−4) lies 0.11 eV below the conduction-band bottom."], "on DD-RSH-CAM": ["The defect's levels aren't settled, since at a charge of −4 a rearrangement reached the far half of the cell. Started from the same rearrangement, the perfect supercell gains nothing that matters in PBEsol, so the rearrangement is the defect's own, and reaches too far for this cell. The study goes on without counting those runs of the defect, so none of the numbers below is settled.", "Our DFT code then relaxed the perfect cell and twelve of the defect's structures in DD-RSH-CAM, on the same lattice but without dispersion forces. The perfect cell's atoms moved by up to 0.02 Å, which gained 0.03 eV, and the defect's structures were given the same moves beforehand. The valence-band top and the gap of 2.46 eV are DD-RSH-CAM's by our DFT code for the crystal's own cell, whose atoms were relaxed likewise, but on a k-mesh and with its symmetry kept. That widened the gap by 0.01 eV. DD-RSH-CAM's share of exact exchange falls from 100% at short range to 12% at long range, which is the inverse of the crystal's electronic permittivity, and is half way between at 0.4 Å.", "At each structure's end our DFT code searched for a lower electronic state, with the net spin free. The atoms were held in that search, so it can miss a state that is lower only once they have moved. For the states that count it found none more than 0.03 eV lower.", "As the Fermi level rises through the gap, the defect's charge goes from +4 to +2, then +1, then 0, then −2. (+4/+2) lies 0.11 eV above the valence-band top and 2.35 eV below the conduction-band bottom. It takes more than one electron at once (negative U), and there the charge +3 lies 0.40 eV higher. (+2/+1) lies 0.93 eV above the valence-band top and 1.53 eV below the conduction-band bottom. (+1/0) lies 1.06 eV above the valence-band top and 1.40 eV below the conduction-band bottom. (0/−2) lies 2.26 eV above the valence-band top and 0.20 eV below the conduction-band bottom. It takes more than one electron at once (negative U), and there the charge −1 lies 0.25 eV higher.", "That puts (+4/+2) 2.13 eV, (+2/+1) 1.46 eV, (+1/0) 1.37 eV, (0/−2) 0.22 eV and (−2/−4) 0.02 eV below HSE06's conduction-band bottom.", "At a charge of +4, it has 2 As at 2.42 to 2.91 Å, 2 Ge at 2.48 to 2.51 Å and 2 Se at 2.54 to 2.86 Å, and one As atom has moved 1.8 Å off its site. At a charge of +2, it has 3 As at 2.38 to 2.52 Å and 1 Se at 2.52 Å. At a charge of +1, with one unpaired electron and 36% of the atoms' spin on one Pt, it has 3 As at 2.39 to 2.63 Å and 1 Se at 2.60 Å. At a charge of 0, it has 2 As at 2.37 to 2.42 Å and 1 Se at 2.45 Å. At a charge of −2, it has 2 As at 2.37 to 2.42 Å and 1 Se at 2.44 Å.", "The defect's own relaxation in DD-RSH-CAM gained 0.05 eV at +6, 0.04 eV at +5, 0.04 eV at +4, 0.04 eV at +3, 0.03 eV at +2, 0.04 eV at +1, 0.02 eV at 0, 0.06 eV at −1, 0.03 eV at −2, 0.04 eV at −3 and 0.04 eV at −4.", "At a charge of +1 the defect can capture an electron from the conduction-band bottom, which frees 1.40 eV. Its luminescence isn't settled, since in one parabola the forces would account for under half of the relaxation within the cell (as where a bond forms or breaks, or more rarely where one k-point sets the two states' unlike orientations apart in energy). The atoms then move, by 15.8 amu^½ Å in mass-weighted distance. Any error in DD-RSH-CAM's gap passes into these energies. The two charges' structures weren't found in matching places and orientations, and copies that are alike in the crystal can differ in energy in this supercell at its one k-point. So the final state was relaxed again from its copy nearest the initial structure, and ended 0.07 eV higher.", "At a charge of +6, +4, −2 and −4 at least one starting structure didn't settle, or moved atoms too far out for this cell, and is left out. Where Pt has a partly filled d or f shell, its levels are less sure, since its starting structures and spins come from semilocal functionals, and a hybrid too can misplace such a shell. That near the valence-band top, and at so high a charge, (+4/+2) may not lie in the gap at all, given the error of the correction for the cell's size. That near the conduction-band bottom, and at so high a charge, (0/−2) may not lie in the gap at all, given the error of the correction for the cell's size.", "These further numbers aren't settled. Another state at a charge of −4 isn't counted, since a rearrangement reached the far half of the cell before the hybrid's own relaxation. If it is counted, then by DD-RSH-CAM's own states, at +6, +5, +4, +3, +2, +1, 0, −1, −2, −3 and −4, (−2/−4) lies 0.17 eV below the conduction-band bottom."]}, "run_times": ["HSE06 single point, with a search for lower states, in our DFT code, 2 runs (48 to 49 atoms): 115 to 196 s each on 8 vCPUs (AMD EPYC, Intel Xeon).", "HSE06 relaxation, with a search for lower states, in our DFT code, 14 runs (48 to 49 atoms): 197 to 1,629 s each on 8 vCPUs (AMD EPYC, Intel Xeon).", "HSE06 band edges of the host in our DFT code, 2 runs (24 atoms): 40 to 102 s each on 16 vCPUs (AMD EPYC, Intel Xeon).", "HSE06 relaxation of the host's own cell in our DFT code (24 atoms): 262 s on 8 vCPUs (Intel Xeon).", "DD-RSH-CAM single point, with a search for lower states, in our DFT code, 2 runs (48 to 49 atoms): 124 to 390 s each on 8 vCPUs (AMD EPYC, Intel Xeon).", "DD-RSH-CAM relaxation, with a search for lower states, in our DFT code, 14 runs (48 to 49 atoms): 309 to 3,625 s each on 8 vCPUs (AMD EPYC, Intel Xeon).", "DD-RSH-CAM band edges of the host in our DFT code, 2 runs (24 atoms): 138 to 154 s each on 16 vCPUs (Intel Xeon).", "DD-RSH-CAM relaxation of the host's own cell in our DFT code (24 atoms): 362 s on 8 vCPUs (Intel Xeon)."]}